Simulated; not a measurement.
{"formula": "Ra2ScWO6", "space_group": "R-3m", "property": "electric field gradients and quadrupole couplings", "method": {"name": "r²SCAN+U (U = 3 eV on W)", "program": "dft", "known_error": "In our tests on 74 crystals, none a known magnet or with a U, 83 quadrupole couplings lay typically 10% from the measured ones, but small ones can be far off, and in four salts with nearly degenerate d orbitals Fe's Mössbauer splittings were mostly 1.6 to 3 times too large."}, "notes": ["The gradients are for atoms at rest. Vzz is the tensor's principal value of largest size. A coupling is the size of eQVzz/h, for the isotope's tabulated quadrupole moment Q (Stone, IAEA, INDC(NDS)-0833, 2021).", "Spin–orbit coupling is left out, which can move the gradients at and beside W. In our tests it moved some heavy elements' by next to nothing, and Bi's in Bi₂Se₃ by over half.", "We haven't compared a gradient at Ra and W with measurement, so the known error doesn't cover it.", "The gradients are those of the magnetic state, whose order, uneven filling of the orbitals or slight distortion can give a site a gradient or an asymmetry that the structure's symmetry forbids. Where it makes a site's atoms differ, the largest is given. An NQR line leaves out the hyperfine field of that order, which would split it.", "The remaining notes are on the crystal's structure and ground state.", "Nearly all the compounds of Ra from which the hull is built are copies of like elements' compounds, so a missing competing phase is likelier than usual.", "The gap in r²SCAN+U may be too narrow, but a U on Mo or W can also open a gap in a crystal that is really a metal.", "The magnetic orders were compared without spin–orbit coupling, which is strong on W, and can change which is lowest.", "r²SCAN+U can choose the wrong magnetic order, or give one to a crystal that really has none.", "A U can give moments to a compound with one d electron that really has none, as it does the metal SrVO₃, and VO₂, whose ions really pair.", "With a U, an order of the d orbitals can distort a crystal far more than it really does."], "caution": "The crystal's structure or ground state is in some doubt; see the notes after the results.", "values": {"sites": {"Ra": {"Vzz_1e21_V_per_m2": -6.53, "asymmetry": 0.0}, "Sc": {"Vzz_1e21_V_per_m2": -0.25, "asymmetry": 0.07, "Vzz_axis": "along c", "isotope": "45Sc", "quadrupole_coupling_size_MHz": 1.31, "highest_NQR_line_MHz": 0.281}, "W": {"Vzz_1e21_V_per_m2": -29.0, "asymmetry": 0.0}, "O": {"Vzz_1e21_V_per_m2": 3.12, "asymmetry": 0.69, "isotope": "17O", "quadrupole_coupling_size_MHz": 1.93, "highest_NQR_line_MHz": 0.538}}}, "structure": {"cell": {"a": 5.902, "c": 14.219}, "sites": [["Ra", "6c", 0, 0, 0.2513], ["Sc", "3a", 0, 0, 0], ["W", "3b", 0, 0, 0.5], ["O", "18h", 0.1618, 0.8382, 0.579]], "relaxed_in": "r²SCAN+U (U = 3 eV on W)", "starting_structure": "a guess, made by putting other elements into another crystal's structure, with its cell estimated from like compounds, by learned potentials and a fit to DFT's volumes"}, "ground_state": {"method": "r²SCAN+U", "program": "dft", "energy_above_hull_meV_per_atom": 0, "magnetic_order": "antiferromagnetic"}, "notes_on_the_results": {"notes": ["The remaining notes are on the crystal's structure and ground state.", "The crystal's relaxation began in space group Fm-3m with 10 atoms in the primitive cell, and didn't keep that symmetry.", "The lowest calculated mixture of competing phases rests on the fitted energy of W, with which that metal's compounds are usually off by 0.1 eV for each of its atoms, and seldom by over 0.3. Alloys and other metal-rich compounds of W are left out in r²SCAN+U, and one of them might lower the mixture.", "The electrons with a U may settle in several states, and this is the lowest that a search found in this cell."]}, "run_times": {"this_property": ["r²SCAN+U single point with electric field gradients (20 atoms, 200 k-points, spin-polarised): 62 s on 16 vCPUs (Intel Xeon)."]}}